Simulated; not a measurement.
{"formula": "K6O2IBr", "space_group": "P4/mmm", "property": "refractive index and optical absorption", "method": {"name": "r²SCAN+rVV10 by independent particles, moved to HSE06's gap, without excitons, local fields, phonons or spin–orbit coupling", "program": "dft", "known_error": "In our tests on 54 crystals with direct gaps over 1.2 eV, it missed the refractive index measured below the gap by 3% on average, while Abbe numbers were about a quarter too high, and absorption near the edge was often only half the measured."}, "notes": ["If p, d or f levels of I form a band edge, spin–orbit coupling mixes them, which can brighten a weak or forbidden transition, though not one that parity forbids.", "The onsets share the error of HSE06's gap. In our tests on 150 semiconductors to which it gave 1 to 4 eV, HSE06 missed the measured gap by 0.3 eV on average, and was up to about 1 eV too narrow in ionic ones.", "The remaining notes are on the crystal's structure and ground state.", "The gap in r²SCAN+rVV10 is typically 20 to 30% too narrow, by our tests."], "caution": "Some of these results are doubtful; see the notes after them.", "values": {"refractive_index_at_long_wavelengths": 1.69, "electronic_permittivity": 2.85, "refractive_index_at_589_nm": 1.76, "birefringence_at_long_wavelengths": 0.0, "birefringence_at_589_nm": 0.0, "abbe_number": null, "onset_of_direct_absorption_at_1_per_μm_eV": 2.32, "onset_above_band_gap_eV": 0.04, "onset_of_direct_absorption_at_10_per_μm_eV": 5.06, "direct_absorption_at_589_nm_per_μm": 0, "efficiency_of_an_ideal_solar_cell_0.5_μm_thick_by_direct_absorption_percent": 14.7}, "structure": {"cell": {"a": 7.354, "c": 5.196}, "sites": [["K", "2e", 0, 0.5, 0.5], ["K", "4j", 0.2552, 0.2552, 0], ["O", "2f", 0, 0.5, 0], ["I", "1b", 0, 0, 0.5], ["Br", "1d", 0.5, 0.5, 0.5]], "relaxed_in": "r²SCAN+rVV10", "starting_structure": "a calculated one, made by putting other elements into a structure from the Materials Project or the Crystallography Open Database and relaxing it with the learned potential PET-OMat"}, "ground_state": {"method": "r²SCAN+rVV10", "program": "dft", "energy_above_hull_meV_per_atom": 2, "magnetic_order": "none"}, "notes_on_the_results": {"notes": ["Every transition is moved up by 0.84 eV, which makes the least direct gap 2.28 eV, as in HSE06. That is also its band gap.", "The transition across r²SCAN+rVV10's least direct gap, at Γ, is weak: its Kane energy 2|p|²/m is 0.83 eV, as a mean over polarisations. That is summed over the 3 transitions within about 0.03 eV of the lowest. The first transition at that point whose mean Kane energy is 1 eV or more lies 3.01 eV higher.", "The polarisations' onsets lie close together: their spread, from where one reaches 1 per μm to where all do, is 0.01 eV.", "Up to 9 eV, the mean ε₂, smoothed by 0.1 eV, has a peak of 1.1 at 5.6 eV.", "The index rises by 0.0421 from 656 to 486 nm, for an Abbe number of 18.1, which doesn't count, since the crystal absorbs at or near those wavelengths.", "Sunlight (AM1.5G) offers 9.3 mA/cm² above the band gap of 2.28 eV, of which a film 500 nm thick on a mirror, with no reflection at its front, absorbs 8.1. With only the radiative loss of a perfect absorber with that gap, a film's efficiency would be 14.7%."]}, "run_times": {"this_property": ["HSE06 single point with band energies (10 atoms, 54 k-points, bands at 3 k-points): 21 s on 16 vCPUs (Intel Xeon).", "r²SCAN+rVV10 single point with independent-particle optics (10 atoms, 54 k-points, 96 bands, k·p interpolation between the k-points): 46 s on 4 vCPUs (Intel Xeon).", "r²SCAN+rVV10 single point with independent-particle optics (10 atoms, 54 k-points, 1 k-point for the optics, 16 empty bands): 22 s on 4 vCPUs (Intel Xeon).", "Together these used 10 vCPU-minutes."]}}